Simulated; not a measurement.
{"formula": "Ba3P3O10Cl", "space_group": "Pca2_1", "property": "refractive index and optical absorption", "method": {"name": "r²SCAN by independent particles, moved to HSE06's gap, without excitons, local fields, phonons or spin–orbit coupling", "program": "dft", "known_error": "In our tests on 54 crystals with direct gaps over 1.2 eV, it missed the refractive index measured below the gap by 3% on average, while Abbe numbers were about a quarter too high, and absorption near the edge was often only half the measured."}, "notes": ["The onsets share the error of HSE06's gap. In our tests on 19 crystals other than halides to which it gave over 6 eV, HSE06 missed the measured gap, mostly an edge of absorption, by 0.65 eV on average, and was usually too narrow.", "The remaining notes are on the crystal's structure and ground state.", "The gap in r²SCAN is typically 20 to 30% too narrow, by our tests."], "structure": {"cell": {"a": 14.265, "b": 5.607, "c": 14.203}, "sites": [["Ba", "4a", 0.0582, 0.0126, 0], ["Ba", "4a", 0.1838, 0.5013, 0.4265], ["Ba", "4a", 0.2027, 0.9981, 0.7127], ["P", "4a", 0.0327, 0.4997, 0.6537], ["P", "4a", 0.0833, 0.5132, 0.8605], ["P", "4a", 0.1789, 0.4904, 0.1306], ["O", "4a", 0.0085, 0.5159, 0.9361], ["O", "4a", 0.0243, 0.5377, 0.7637], ["O", "4a", 0.0484, 0.2415, 0.6315], ["O", "4a", 0.0686, 0.4099, 0.1247], ["O", "4a", 0.0988, 0.6769, 0.6103], ["O", "4a", 0.1381, 0.2809, 0.8577], ["O", "4a", 0.1469, 0.731, 0.8652], ["O", "4a", 0.1864, 0.7347, 0.0854], ["O", "4a", 0.2096, 0.4855, 0.2322], ["O", "4a", 0.2219, 0.2904, 0.072], ["Cl", "4a", 0.1204, 0.9979, 0.3605]], "relaxed_in": "r²SCAN", "starting_structure": "a measured one from the Crystallography Open Database"}, "values": {"refractive_index_at_long_wavelengths": 1.65, "electronic_permittivity": 2.72, "refractive_index_at_589_nm": 1.66, "refractive_index_at_589_nm_by_polarisation": {"along a": 1.66, "along b": 1.68, "along c": 1.66}, "birefringence_at_long_wavelengths": 0.022, "birefringence_at_589_nm": 0.023, "abbe_number": 68, "onset_of_direct_absorption_at_1_per_μm_eV": 7.68, "onset_above_band_gap_eV": 0.64, "onset_of_direct_absorption_at_10_per_μm_eV": 8.23, "direct_absorption_at_589_nm_per_μm": 0, "efficiency_of_an_ideal_solar_cell_0.5_μm_thick_by_direct_absorption_percent": 0.0}, "ground_state": {"method": "r²SCAN", "program": "dft", "energy_above_hull_meV_per_atom": 0, "magnetic_order": "none"}, "notes_on_the_results": {"notes": ["Every transition is moved up by 1.01 eV, which makes the least direct gap 7.04 eV, as in HSE06. That is also its band gap.", "The transition across r²SCAN's least direct gap, at Γ, is forbidden or nearly so: its Kane energy 2|p|²/m is under 0.01 eV. The first transition at that point whose mean Kane energy is 1 eV or more lies 1.09 eV higher.", "Direct absorption that is under 1 per μm, but can still matter in a thick piece, begins at the least direct gap of 7.04 eV.", "Some polarisation reaches 1 per μm at 7.62 eV, and at 7.78 eV all of them do, a spread of 0.15 eV. By axis, it is first reached at 7.78 eV along a, 7.62 eV along b and 7.66 eV along c.", "Up to 14 eV, the mean ε₂, smoothed by 0.1 eV, has a peak of 3.7 at 10.4 eV."]}, "run_times": {"this_property": ["HSE06 single point with band energies (68 atoms, 4 k-points, bands at 6 k-points): 73 s on 32 vCPUs (AMD EPYC).", "r²SCAN single point with independent-particle optics, 2 runs (68 atoms, 20 k-points): 2.5 min (1 k-point for the optics, 212 empty bands) and 52 min (305 empty bands, k·p interpolation between the k-points) on 16 vCPUs (Intel Xeon).", "Together these used 15 vCPU-hours."]}}